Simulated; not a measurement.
{"formula": "In2W3O12", "space_group": "Pbcn", "property": "refractive index and optical absorption", "method": {"name": "r²SCAN by independent particles, moved to HSE06's gap, without excitons, local fields, phonons or spin–orbit coupling", "program": "dft", "known_error": "In our tests on 54 crystals with direct gaps over 1.2 eV, it missed the refractive index measured below the gap by 3% on average, while Abbe numbers were about a quarter too high, and absorption near the edge was often only half the measured."}, "notes": ["If p, d or f levels of W form a band edge, spin–orbit coupling mixes them, which can brighten a weak or forbidden transition, though not one that parity forbids.", "The onsets share the error of HSE06's gap. In our tests on 35 oxides of early transition metals to which it gave over 4 eV, HSE06's gap was always wider than the measured one, mostly an edge of absorption, by 1.0 eV on average.", "The remaining notes are on the crystal's structure and ground state.", "In a wide-gap oxide of Ti, V, Nb, Ta, Mo or W, the gap in r²SCAN is typically 0 to 15% below the measured edge of absorption, by our tests."], "structure": {"cell": {"a": 13.412, "b": 9.7, "c": 9.796}, "sites": [["In", "8d", 0.1191, 0.2508, 0.0362], ["W", "4c", 0, 0.5243, 0.25], ["W", "8d", 0.1453, 0.1012, 0.3791], ["O", "8d", 0.0282, 0.175, 0.4184], ["O", "8d", 0.0574, 0.3718, 0.876], ["O", "8d", 0.0924, 0.4181, 0.1742], ["O", "8d", 0.1402, 0.0798, 0.9039], ["O", "8d", 0.1736, 0.1334, 0.2049], ["O", "8d", 0.2372, 0.1749, 0.4866]], "relaxed_in": "r²SCAN", "starting_structure": "a calculated one from the Materials Project"}, "values": {"refractive_index_at_long_wavelengths": 1.74, "electronic_permittivity": 3.03, "refractive_index_at_589_nm": 1.77, "refractive_index_at_589_nm_by_polarisation": {"along a": 1.76, "along b": 1.77, "along c": 1.77}, "birefringence_at_long_wavelengths": 0.007, "birefringence_at_589_nm": 0.007, "abbe_number": 39, "onset_of_direct_absorption_at_1_per_μm_eV": 6.25, "onset_above_band_gap_eV": 0.1, "onset_of_direct_absorption_at_10_per_μm_eV": 6.53, "direct_absorption_at_589_nm_per_μm": 0, "efficiency_of_an_ideal_solar_cell_0.5_μm_thick_by_direct_absorption_percent": 0.0}, "ground_state": {"method": "r²SCAN", "program": "dft", "energy_above_hull_meV_per_atom": 9, "magnetic_order": "none"}, "notes_on_the_results": {"notes": ["Every transition is moved up by 1.08 eV, which makes the least direct gap 6.18 eV, as in HSE06. The band gap in HSE06 is 6.15 eV, and without phonons nothing is absorbed between the two.", "The transition across r²SCAN's least direct gap, at Γ, is weak: its Kane energy 2|p|²/m is 0.01 eV, as a mean over polarisations (0.03 along a, 0.00 along b and 0.00 along c). The first transition at that point whose mean Kane energy is 1 eV or more lies 0.49 eV higher.", "The polarisations' onsets lie close together: their spread, from where one reaches 1 per μm to where all do, is 0.03 eV.", "Up to 13 eV, the mean ε₂, smoothed, has peaks of 5.3 at 7.2 eV, 5.1 at 9.1 eV, 3.6 at 11.0 eV and 2.0 at 12.6 eV."]}, "run_times": {"this_property": ["HSE06 single point with band energies (68 atoms, 4 k-points, bands at 1 k-point): 50 s on 32 vCPUs (AMD EPYC).", "r²SCAN single point with independent-particle optics, 2 runs (68 atoms, 3×3×3 k-mesh): 91 s (1 k-point for the optics, 207 empty bands) and 25 min (307 empty bands) on 16 vCPUs (AMD EPYC).", "Together these used 7.6 vCPU-hours."]}}